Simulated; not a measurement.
{"material": "amorphous Al₄₄Zn₃₀Hf₂₆ oxide", "family": "optical oxide films and glasses", "design": {"base": "Al", "second": "Zn", "second_percent": 30, "third": "Hf", "third_percent": 26, "fourth": null, "fourth_percent": 0}, "nominal_atomic_percent": {"Al": 17.74, "Hf": 10.48, "O": 59.68, "Zn": 12.1}, "method": "One cell of this glass, which learned potentials quenched from the melt and DFT then relaxed. One cell's values scatter about the glass's. Springs kept the hot anions from pairing. So fast a quench leaves more disorder than a real glass has, and the composition may really crystallise or unmix. VASP then calculated the cells in r²SCAN+rVV10 at one k-point, without spin. A cell counts as relaxed if no force is over 0.15 eV/Å. A learned potential proposes how the ions follow a strain or a field, and directions in which it slides are pinned. That can leave one cell's modulus a fifth too high. The moduli are Voigt's averages, an upper bound. Neighbours are counted within 1.32 times the cation's usual distance to its three nearest anions, and their means are over the cations. The mean bond length averages each kind of bond's median. The formation energy is from the elements' crystals and molecules, whose runs had their own cutoff and k-meshes, with no correction. The electrons' responses are plain r²SCAN's. The spectrum is of independent electrons on a finer mesh, with the empty bands raised by HSE06's shift. Tauc's line is fitted where α is 30,000 to 200,000 per cm, and no gap is given where it ends well below the cells' lowest transitions. The index is at 633 nm, from ε∞ in a finite field, with that spectrum's dispersion.", "check_against_measurements": {"summary": "Against measurements on dense films and bulk glasses of oxides and oxynitrides, this method's mean error, and its root-mean-square error in a change, were: density 1% low and 5% (45 cases); Young's modulus 18% low and 21% (29 cases); index 1% high and 3% (34 cases); dielectric constant κ 3% low and 37% (76 cases); Tauc gap 13% low and 23% (31 cases, and 1 with no value). Over amorphous materials of all sorts, they were 1% high and 2% for 50 bond lengths, and 1% high and 13% for 53 coordination numbers. No formation energy or thermal conductivity was compared.", "properties": {"density": {"bar": "met", "least_change_taken_as_resolved": "12%"}, "Young's modulus": {"bar": "missed, with an error in a change of 21% (23% among films), against a bar of 11% and 64% for predicting no change", "least_change_taken_as_resolved": "26%"}, "refractive index": {"bar": "missed, with an error in a change of 4.1% among films, against a bar of 3.5% and 19% for predicting no change", "least_change_taken_as_resolved": "7%"}, "dielectric constant κ": {"bar": "missed, with an error in a change of 37% (45% among films), against a bar of 15% and 90% for predicting no change", "least_change_taken_as_resolved": "57%"}, "Tauc gap": {"bar": "missed, with an error in a change of 23%, against a bar of 9% and 39% for predicting no change", "least_change_taken_as_resolved": "26%"}, "mean bond length": {"bar": "missed, with an error in a change of 2.7% among films, against a bar of 2% and 22% for predicting no change", "least_change_taken_as_resolved": "4%"}, "mean coordination number": {"bar": "missed, with an error in a change of 13% (15% among films), against a bar of 10% and 69% for predicting no change", "least_change_taken_as_resolved": "17%"}}}, "atoms_in_the_cell": {"Al": 18, "Hf": 11, "O": 61, "Zn": 12}, "density_g_per_cm3": 5.758, "youngs_modulus_gpa": 120.439, "mean_coordination": 4.878, "mean_bond_length_angstrom": 1.939, "formation_energy_ev_per_atom": -2.977, "bulk_modulus_gpa": 121.347, "shear_modulus_gpa": 45.122, "failures": [], "structure_from_the_learned_potential": {"cubic_cell_side_angstrom": 10.695, "positions_angstrom": {"Al": [[6.083, 3.873, 6.806], [4.815, 7.775, 3.083], [7.475, 7.279, 7.449], [0.772, 1.466, 0.006], [3.895, 1.317, 4.377], [5.431, 0.772, 7.092], [2.358, 9.648, 10.638], [6.32, 9.757, 3.625], [1.813, 7.605, 2.44], [3.195, 2.803, 1.469], [0.999, 6.195, 5.58], [9.687, 9.645, 3.597], [6.595, 5.734, 4.705], [3.958, 4.233, 9.063], [9.596, 1.907, 2.291], [5.386, 8.41, 6.254], [1.854, 0.232, 2.793], [8.678, 0.014, 10.445]], "Hf": [[4.585, 5.474, 1.481], [9.374, 4.103, 5.98], [2.075, 8.965, 5.273], [2.678, 0.991, 7.853], [10.363, 9.336, 7.627], [1.497, 6.91, 8.756], [10.169, 7.624, 0.536], [9.688, 4.496, 9.189], [5.91, 2.262, 2.562], [8.144, 4.509, 1.717], [0.295, 0.976, 5.382]], "O": [[1.363, 8.328, 0.795], [1.735, 0.419, 9.492], [6.401, 2.191, 7.214], [2.159, 0.372, 4.66], [2.299, 4.979, 5.693], [3.529, 7.167, 2.039], [10.674, 2.778, 9.569], [9.829, 8.299, 2.553], [8.787, 3.223, 7.756], [1.009, 7.509, 6.836], [5.71, 6.652, 0.094], [6.133, 4.199, 1.827], [7.93, 5.584, 3.425], [1.061, 2.059, 6.902], [6.16, 8.622, 2.279], [6.153, 10.041, 6.43], [7.415, 4.439, 5.746], [4.157, 9.619, 0.181], [10.518, 0.591, 3.232], [10.019, 2.668, 4.838], [9.691, 10.653, 9.011], [5.646, 4.33, 8.505], [2.686, 8.349, 9.258], [5.048, 4.98, 5.865], [1.677, 7.198, 4.293], [9.484, 0.443, 6.575], [4.883, 2.863, 4.189], [3.049, 5.617, 8.405], [5.04, 8.806, 4.473], [7.977, 3.957, 10.318], [1.612, 0.196, 1.089], [4.522, 0.459, 8.553], [6.721, 7.163, 5.795], [8.595, 6.284, 0.828], [4.741, 1.955, 0.979], [2.944, 1.665, 2.871], [3.102, 2.933, 8.301], [1.482, 10.174, 6.948], [4.002, 1.115, 6.131], [10.108, 5.739, 5.057], [3.813, 4.295, 0.08], [7.14, 0.838, 10.115], [3.224, 4.323, 2.495], [8.01, 9.967, 4.063], [0.57, 6.27, 2.047], [10.589, 8.143, 9.227], [5.399, 0.53, 3.54], [1.599, 2.837, 0.809], [5.859, 7.85, 8.036], [5.287, 6.12, 3.502], [8.652, 8.516, 7.088], [0.344, 5.775, 10.113], [8.196, 5.978, 8.376], [3.633, 8.048, 6.361], [10.68, 9.453, 5.058], [2.259, 9.225, 3.166], [7.88, 2.27, 2.516], [9.768, 1.063, 0.733], [9.94, 3.637, 2.001], [0.108, 4.91, 7.433], [8.574, 9.019, 0.26]], "Zn": [[3.758, 6.155, 6.656], [7.994, 10.062, 6.042], [1.772, 3.861, 7.221], [7.24, 2.476, 9.079], [4.698, 8.277, 9.554], [5.198, 0.461, 10.43], [0.891, 4.541, 1.312], [3.732, 4.467, 4.366], [6.774, 5.507, 9.636], [7.156, 7.842, 0.859], [9.971, 1.674, 8.117], [9.699, 6.508, 3.351]]}}, "structure_relaxed_by_dft": {"cubic_cell_side_angstrom": 10.668, "positions_angstrom": {"Al": [[6.059, 3.856, 6.764], [4.761, 7.787, 3.059], [7.474, 7.255, 7.416], [0.762, 1.438, 10.657], [3.89, 1.306, 4.366], [5.429, 0.747, 7.08], [2.346, 9.6, 10.603], [6.3, 9.728, 3.634], [1.784, 7.593, 2.435], [3.199, 2.813, 1.423], [0.993, 6.211, 5.562], [9.677, 9.638, 3.583], [6.554, 5.733, 4.684], [3.962, 4.207, 9.053], [9.566, 1.901, 2.263], [5.378, 8.388, 6.247], [1.878, 0.248, 2.767], [8.649, 0.002, 10.397]], "Hf": [[4.56, 5.476, 1.486], [9.344, 4.138, 5.998], [2.115, 8.964, 5.245], [2.684, 0.968, 7.835], [10.368, 9.302, 7.588], [1.473, 6.866, 8.736], [10.133, 7.596, 0.524], [9.664, 4.475, 9.201], [5.88, 2.264, 2.57], [8.106, 4.487, 1.724], [0.315, 1.003, 5.354]], "O": [[1.354, 8.287, 0.779], [1.711, 0.367, 9.45], [6.377, 2.178, 7.183], [2.17, 0.399, 4.622], [2.271, 4.983, 5.696], [3.489, 7.146, 2.019], [10.651, 2.756, 9.541], [9.832, 8.3, 2.531], [8.746, 3.233, 7.745], [1.019, 7.51, 6.819], [5.671, 6.626, 0.09], [6.102, 4.195, 1.865], [7.889, 5.61, 3.402], [1.095, 2.058, 6.886], [6.13, 8.614, 2.277], [6.164, 10.004, 6.404], [7.385, 4.434, 5.706], [4.139, 9.574, 0.202], [10.492, 0.62, 3.221], [10.016, 2.713, 4.864], [9.661, 10.61, 8.97], [5.642, 4.306, 8.476], [2.676, 8.306, 9.226], [5.026, 4.983, 5.842], [1.691, 7.194, 4.28], [9.486, 0.443, 6.546], [4.866, 2.865, 4.216], [3.034, 5.578, 8.403], [4.987, 8.796, 4.471], [7.939, 3.944, 10.311], [1.596, 0.178, 1.077], [4.521, 0.409, 8.536], [6.7, 7.157, 5.769], [8.553, 6.259, 0.811], [4.755, 1.962, 0.956], [2.98, 1.665, 2.831], [3.131, 2.899, 8.288], [1.498, 10.161, 6.898], [3.994, 1.048, 6.116], [10.057, 5.783, 5.076], [3.801, 4.252, 0.097], [7.115, 0.829, 10.085], [3.181, 4.319, 2.484], [7.997, 9.936, 4.041], [0.546, 6.258, 2.058], [10.561, 8.112, 9.2], [5.386, 0.527, 3.539], [1.586, 2.803, 0.803], [5.866, 7.825, 8.023], [5.257, 6.133, 3.477], [8.663, 8.474, 7.041], [0.349, 5.743, 10.122], [8.2, 5.949, 8.338], [3.628, 8.037, 6.379], [0.014, 9.446, 5.032], [2.269, 9.212, 3.143], [7.85, 2.25, 2.51], [9.731, 1.047, 0.718], [9.909, 3.628, 1.995], [0.108, 4.925, 7.458], [8.541, 8.985, 0.248]], "Zn": [[3.75, 6.143, 6.661], [8.006, 10.04, 6.022], [1.769, 3.856, 7.242], [7.193, 2.48, 9.057], [4.68, 8.238, 9.527], [5.192, 0.432, 10.425], [0.921, 4.521, 1.351], [3.672, 4.444, 4.367], [6.763, 5.506, 9.604], [7.134, 7.806, 0.881], [9.926, 1.67, 8.084], [9.655, 6.511, 3.349]]}}, "run_times": ["melt and quench on the learned potential PET-MAD-S 1.6 (with VASP's single points, to correct its pressure), 6 runs (99 to 102 atoms): 7,005 to 9,518 s each on 4 vCPUs (AMD EPYC).", "r²SCAN+rVV10 relaxation in VASP, 6 runs (99 to 102 atoms): 559 to 1,709 s each on 16 vCPUs (AMD EPYC, Intel Xeon).", "r²SCAN response to a field in VASP, 4 runs (99 to 102 atoms): 1,364 to 1,686 s each on 16 vCPUs (AMD EPYC).", "r²SCAN+rVV10 force constants in VASP, 4 runs (99 to 102 atoms): 823 to 1,347 s each on 16 vCPUs (AMD EPYC, Intel Xeon).", "r²SCAN+rVV10 elastic constants in VASP, 6 runs (99 to 102 atoms): 1,846 to 2,462 s each on 16 vCPUs (AMD EPYC, Intel Xeon).", "HSE06 levels in VASP, 4 runs (99 to 102 atoms): 199 to 228 s each on 16 vCPUs (AMD EPYC).", "r²SCAN optical spectrum in VASP, 4 runs (99 to 102 atoms): 517 to 890 s each on 16 vCPUs (AMD EPYC, Intel Xeon)."]}